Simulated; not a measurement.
{"formula": "Tl4SiS4", "space_group": "Cc", "property": "point defect", "of": {"defect": "Cl on S's site", "site": ["S", "4a", 0.3523, 0.3484, 0.6271]}, "method": {"name": "DD-RSH-CAM supercell at one k-point, with the atoms held where r²SCAN+rVV10 left them after a search in PBEsol, and corrected for its size", "program": "VASP 6.6.1, with our DFT code for the band gap and the permittivities, and pydefect 0.10.1 for the correction", "known_error": "Seventeen donors' levels were 0.19 eV from measured ones on average, but the six deeper than 0.1 eV were 0.4 off and the worst 1.7."}, "notes": ["Charges from +3 to −1 were calculated, in a supercell of 54 atoms whose images lie 11.2 Å apart. There, at one mean-value k-point, away from Γ, VASP relaxed 18 defect structures with PBEsol, and then, with r²SCAN+rVV10, the best at each charge that the defect held. A relaxation stops, often at its first step in the second functional, once it is predicted to gain under 4 meV more in the first or 8 meV in the second, and that gain is counted. One that runs out of steps may have up to 50 meV left. The size correction (after Kumagai and Oba) uses a static permittivity of 20 to 35 by axis. Of three sites it is on the one that is lowest at a charge of +1, by 0.03 and 0.12 eV in PBEsol. Its other charges were started only there, and on another site its levels may differ. Of the four sites that S has, only three were calculated.", "Only the nearest neighbours are listed, so longer bonds may be left out.", "The remaining notes are on the crystal's structure and ground state.", "The gap in r²SCAN+rVV10 is typically 20 to 30% too narrow, by our tests.", "With spin–orbit coupling a gap in r²SCAN+rVV10 is usually too narrow, so it needn't be nearer the real one than the gap without."], "caution": "Some of these results are doubtful; see the notes after them.", "structure": {"cell": {"a": 12.526, "b": 11.184, "c": 7.513, "beta": 112.79}, "sites": [["Tl", "4a", 0, -0.0022, 0], ["Tl", "4a", 0.0902, 0.2909, 0.4738], ["Tl", "4a", 0.1625, 0.374, 0.9953], ["Tl", "4a", 0.2967, 0.1133, 0.9042], ["Si", "4a", 0.3731, 0.2102, 0.4487], ["S", "4a", 0.2066, 0.1475, 0.2644], ["S", "4a", 0.3523, 0.3484, 0.6271], ["S", "4a", 0.456, 0.2779, 0.2709], ["S", "4a", 0.4693, 0.0641, 0.6211]], "relaxed_in": "r²SCAN+rVV10", "starting_structure": "a calculated one from the Materials Project"}, "values": {"host_band_gap_eV": 2.67, "stable_charges": null, "transition_levels": [{"charges": "+1/-1", "above_valence_band_eV": null, "below_conduction_band_eV": null}]}, "ground_state": {"method": "r²SCAN+rVV10", "program": "our DFT code", "energy_above_hull_meV_per_atom": 0, "magnetic_order": "none"}, "notes_on_the_results": {"notes": ["VASP then ran DD-RSH-CAM on two of the defect's structures and on the perfect cell, with the atoms held. Those are the states that were stable in r²SCAN or might become so, and the hybrid hasn't tested any other charge. The valence-band top is the perfect cell's highest level, moved by r²SCAN's step from its k-point to the true top, and the gap of 2.7 eV is DD-RSH-CAM's by our DFT code. These values leave out spin–orbit coupling, which narrows the ground state's gap by 0.27 eV. DD-RSH-CAM's share of exact exchange falls from 100% at short range to 14% at long range, which is the inverse of the crystal's electronic permittivity, and is half way between at 0.4 Å.", "As the Fermi level rises through the gap, the defect's charge seems to go from +1 to −1. (+1/−1) isn't settled: at a charge of 0, the search for a trapped electron found only one that has at most a quarter of its orbital on any one atom, and whose depth this method can't give. Such a carrier can still be a small polaron that one atom shares with its neighbours. By r²SCAN or r²SCAN+rVV10, with the self-interaction taken out, most that we examined had over two thirds of their orbital on seven atoms. Whatever that state's energy, the charges +1 and −1 cross 2.10 eV above the valence-band top and 0.57 eV below the conduction-band bottom, so the donor level is at least that deep. The charge of −1 may not be stable at all, since the state at a charge of 0 may lie lower.", "Counting from the valence-band top, the study from r²SCAN+rVV10's energies, in HSE06's gap of 2.4 eV, has (+1/−1) unsettled at 1.85 eV.", "At a charge of +1, it has 1 Si at 2.18 Å, where S had 1 Si at 2.13 Å. At a charge of −1, it has 6 Tl at 2.94 to 3.54 Å, where S had 1 Si at 2.13 Å and 3 Tl at 2.94 to 3.59 Å (of which 1 Si is now 3.88 Å away), and lies 1.7 Å off the site."]}, "run_times": {"this_property": ["Our DFT code, r²SCAN DFPT permittivity and Born charges with their ground state (18 atoms, 36 k-points, further k-points of its own for the field's response): 52 s on 16 vCPUs (AMD EPYC).", "Our DFT code, RPA@r²SCAN dielectric matrix at one q-point with its ground state (18 atoms, 1 k-point, 2,024 empty bands, 150 eV screening cutoff): 66 s on 16 vCPUs (Intel Xeon).", "Our DFT code, DD-RSH-CAM single point (18 atoms, 3×3×3 k-mesh): 4.0 min on 16 vCPUs (Intel Xeon).", "Our DFT code, DD-RSH-CAM's screened stand-in single point with band energies (18 atoms, 3×3×3 k-mesh, bands at 3 k-points): 10 min on 16 vCPUs (Intel Xeon).", "Our DFT code, r²SCAN single point (18 atoms, 24 k-points): 22 s on 4 vCPUs (AMD EPYC).", "Our DFT code, r²SCAN single point (18 atoms, 80 k-points): 15 s on 16 vCPUs (AMD EPYC).", "Our DFT code, r²SCAN single point with band energies, 3 runs (18 atoms, 24 k-points): from 13 s (bands at 27 k-points) to 25 s (bands at 68 k-points) on 16 vCPUs (AMD EPYC), summing to 58 s.", "Our DFT code, HSE06 single point with band energies (18 atoms, 3×3×3 k-mesh, bands at 3 k-points): 2.0 min on 16 vCPUs (AMD EPYC).", "Our DFT code, r²SCAN single point with band energies (18 atoms, 36 k-points, bands at 4 k-points): 28 s on 4 vCPUs (Intel Xeon).", "Our DFT code, r²SCAN DFPT Γ-point phonons, permittivity and Born charges with their ground state (18 atoms, 36 k-points, further k-points of its own for the field's response): 93 s on 16 vCPUs (Intel Xeon).", "Our DFT code, r²SCAN DFPT Γ-point phonons with their ground state (18 atoms, 120 k-points): 92 s on 16 vCPUs (AMD EPYC).", "pydefect, finite-size charge corrections, 22 runs: 2 to 4 s each on 4 vCPUs, summing to 54 s.", "Its runs, timed or not, include those on the perfect crystal, and the semilocal search for the defect's structures."]}}